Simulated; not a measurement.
{"formula": "Y5Rh2Cu", "space_group": "I4/mcm", "property": "Bader charges", "method": {"name": "r²SCAN, with Bader's analysis of the density", "program": "our DFT code", "known_error": "In our tests on over 100 crystals, our DFT code's and VASP's mean charges of an element differed by 0.01 e in the median, and by about 0.3 e at most, in perchlorates, where our DFT code's match a calculation with all the electrons."}, "notes": ["A Bader charge is not an oxidation state: in a salt it's usually smaller, and in an alloy it also counts how the atoms share the space.", "Our own script averages the atoms' charges, and gives any maximum of the density on a bond between two like atoms of a non-metal or metalloid to those atoms.", "Electrons between the atoms, as in an electride, count as an atom's unless the density has a maximum there."], "structure": {"cell": {"a": 7.574, "c": 13.462}, "sites": [["Y", "4c", 0, 0, 0], ["Y", "16l", 0.1646, 0.6646, 0.14], ["Rh", "8h", 0.3639, 0.8639, 0], ["Cu", "4a", 0, 0, 0.25]], "relaxed_in": "r²SCAN", "starting_structure": "a calculated one from the Alexandria database"}, "values": {"mean_charges_e": {"Y": 1.35, "Rh": -2.32, "Cu": -2.12}, "mean_basin_volumes_Å3": {"Y": 19.1, "Rh": 31.2, "Cu": 35.1}}, "ground_state": {"method": "r²SCAN", "program": "our DFT code", "energy_above_hull_meV_per_atom": 46, "magnetic_order": "none"}, "run_times": {"this_property": ["Our DFT code, r²SCAN single point with Bader charges (16 atoms, 245 k-points): 45 s on 4 vCPUs (AMD EPYC)."]}}